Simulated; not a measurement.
{"formula": "La3AgGa3Ge2", "space_group": "P-62m", "property": "electric field gradients and quadrupole couplings", "method": {"name": "r²SCAN", "program": "dft", "known_error": "In our tests on 74 crystals, 83 quadrupole couplings of various elements lay typically 10% from the measured ones, and within 25% four times in five, though small ones can be far off."}, "notes": ["The gradients are for atoms at rest. Vzz is the tensor's principal value of largest size. A coupling is the size of eQVzz/h, for the isotope's tabulated quadrupole moment Q (Stone, IAEA, INDC(NDS)-0833, 2021)."], "caution": "Some of these results are doubtful; see the notes after them.", "values": {"sites": {"La": {"Vzz_1e21_V_per_m2": 6.37, "asymmetry": 0.31, "isotope": "139La", "quadrupole_coupling_size_MHz": 31.7, "highest_NQR_line_MHz": 6.73}, "Ag": {"Vzz_1e21_V_per_m2": -4.88, "asymmetry": 0.0}, "Ga": {"Vzz_1e21_V_per_m2": -4.93, "asymmetry": 0.44, "Vzz_axis": "along c", "isotope": "69Ga", "quadrupole_coupling_size_MHz": 20.4, "highest_NQR_line_MHz": 10.5}, "Ge": {"Vzz_1e21_V_per_m2": -15.0, "asymmetry": 0.0, "isotope": "73Ge", "quadrupole_coupling_size_MHz": 71.1, "highest_NQR_line_MHz": 11.8}}}, "structure": {"cell": {"a": 7.385, "c": 4.444}, "sites": [["La", "3f", 0.4113, 0, 0], ["Ag", "1a", 0, 0, 0], ["Ga", "3g", 0.7661, 0, 0.5], ["Ge", "2d", "1/3", "2/3", 0.5]], "relaxed_in": "r²SCAN", "starting_structure": "a guess, made by putting other elements into a known structure and scaling its cell"}, "ground_state": {"method": "r²SCAN", "program": "dft", "energy_above_hull_meV_per_atom": 141, "magnetic_order": "none"}, "notes_on_the_results": {"notes": ["By Löwdin's projections, Ga's p orbital along the axis of Vzz holds 0.86 electrons, and the two across it 0.65 each on average. These counts move charge from anions to cations, so they compare only between sites with like neighbours, and to about 0.03 electron. In our tests such counts followed large changes of a gradient, but not always those of about 10%.", "At La, Ag and Ge, a coarser mesh of k-points may change the gradient by up to a quarter, or by 0.04 × 10²¹ V/m² where it is small."]}, "run_times": {"this_property": ["r²SCAN single point with electric field gradients (9 atoms, 2,299 k-points): 21 s on 16 vCPUs (AMD EPYC).", "r²SCAN single point with electric field gradients (9 atoms, 1,134 k-points): 61 s on 4 vCPUs (AMD EPYC).", "r²SCAN single point (9 atoms, 539 k-points): 42 s on 4 vCPUs (AMD EPYC).", "Together these used 12 vCPU-minutes."]}}